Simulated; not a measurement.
{"formula": "Ba3GeAs4", "space_group": "Pnma", "property": "Bader charges", "method": {"name": "r²SCAN+rVV10, with Bader's analysis of the density", "program": "our DFT code", "known_error": "In our tests on over 100 crystals, our DFT code's and VASP's mean charges of an element differed by 0.01 e in the median, and by about 0.3 e at most, in perchlorates, where our DFT code's match a calculation with all the electrons."}, "notes": ["Sites are numbered by element in the order of the structure's list, and are given only where an element's atoms differ by 0.05 e or more.", "A Bader charge is not an oxidation state: in a salt it's usually smaller, and in an alloy it also counts how the atoms share the space.", "Our own script averages the atoms' charges, and gives any maximum of the density on a bond between two like atoms of a non-metal or metalloid to those atoms."], "caution": "The crystal's structure or ground state is in some doubt; see the notes after the results.", "values": {"mean_charges_e": {"Ba": 1.31, "Ge": 0.35, "As": -1.07}, "charges_of_unlike_sites_e": {"As1": -1.3, "As2": -1.22, "As3": -0.88}, "mean_basin_volumes_Å3": {"Ba": 28.6, "Ge": 19.1, "As": 34.1}}, "structure": {"cell": {"a": 8.647, "b": 11.055, "c": 10.104}, "sites": [["Ba", "4c", 0.1603, 0.25, 0.0914], ["Ba", "8d", 0.0346, 0.5487, 0.3138], ["Ge", "4c", 0.2715, 0.25, 0.5531], ["As", "4c", 0.043, 0.25, 0.4144], ["As", "4c", 0.2071, 0.25, 0.7818], ["As", "8d", 0.1311, 0.5452, 0.9702]], "relaxed_in": "r²SCAN+rVV10", "starting_structure": "a calculated one from the Alexandria database"}, "ground_state": {"method": "r²SCAN+rVV10", "program": "our DFT code", "energy_above_hull_meV_per_atom": 16, "magnetic_order": "none"}, "notes_on_the_results": {"notes": ["The remaining notes are on the crystal's structure and ground state.", "At its size, the gap in r²SCAN+rVV10 is typically 20 to 40% too narrow, by our tests, and can be under half the real one."]}, "run_times": {"this_property": ["Our DFT code, r²SCAN+rVV10 single point with Bader charges (32 atoms, 54 k-points): 43 s on 16 vCPUs (AMD EPYC)."]}}